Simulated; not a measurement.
{"formula": "Ti4RhIr2", "space_group": "R-3m", "property": "orbital make-up of the electronic states", "method": {"name": "r²SCAN, with Löwdin's projections of the states", "program": "our DFT code", "known_error": "In our tests on 61 crystals, our DFT code and VASP agreed within 0.05 eV on a centre and 1 point on a share nine times in ten, but another choice of orbitals often changes a share by 10 to 60% of itself, and typically moves a centre by 0.1 eV, or by 0.3 for an early metal's d and 0.7 for a metal's p."}, "notes": ["Our DFT code projects the states on free atoms' orbitals, made orthogonal by Löwdin's method, and our own script averages over energy, so counts and shares are approximate.", "A shell's centre is the mean energy of the middle 80% of its filled states, over all its element's atoms, and its marks are the means around their 10% and 90% points. Its count includes its share of the bonds, so a formally empty shell has one too.", "Energies are from the Fermi level, and states are counted down to −12 eV, or −17 for Ti 3d. A shell may have gaps between its marks, so its centre is a mean and needn't be a level. Weight in a distant band can pull a mark far out, and the centre too.", "Densities of states are of both spins, and are converged to about 5%, except beside narrow peaks and in dips. Those at the Fermi level are averaged over about 0.1 eV, so beside a steep edge they take in its tail.", "The rest of the states lies in shells that aren't named, such as most elements' outer s, or in no orbital, as between the atoms. Most metals' empty p shells aren't projected on, so their neighbours' counts and shares take in part of that weight.", "These states are calculated without spin–orbit coupling, which would split Ir 5d."], "structure": {"cell": {"a": 4.327, "c": 20.97}, "sites": [["Ti", "6c", 0, 0, 0.1297], ["Ti", "6c", 0, 0, 0.3809], ["Rh", "3a", 0, 0, 0], ["Ir", "6c", 0, 0, 0.2522]], "relaxed_in": "r²SCAN", "starting_structure": "a calculated one from the Alexandria database"}, "values": {"filled_shells": {"Ti 3d": {"electrons_per_atom": 2.8, "centre_eV": -2.6, "lower_mark_eV": -5.0, "upper_mark_eV": -0.4}, "Rh 4d": {"electrons_per_atom": 8.3, "centre_eV": -3.59, "lower_mark_eV": -5.4, "upper_mark_eV": -2.1}, "Ir 5d": {"electrons_per_atom": 7.9, "centre_eV": -3.96, "lower_mark_eV": -5.1, "upper_mark_eV": -2.5}}, "states_at_the_fermi_level_per_eV_per_atom": 0.54, "mean_states_per_eV_per_atom_in_ranges_from_the_fermi_level": {"−1.5 to 0 eV": 0.53, "−0.3 to 0 eV": 0.58, "0 to 0.3 eV": 0.83, "0 to 1.5 eV": 1.63}, "shares_at_the_fermi_level_percent": {"Ti 3d": 75, "Ir 5d": 7, "Rh 4d": 6, "the rest": 12}, "states_at_the_fermi_level_per_eV_per_atom_of_its_element": {"Ti 3d": 0.72, "Rh 4d": 0.25, "Ir 5d": 0.13}}, "ground_state": {"method": "r²SCAN", "program": "our DFT code", "energy_above_hull_meV_per_atom": 39, "magnetic_order": "none"}, "notes_on_the_results": {"notes": ["Within 1.5 eV of the Fermi level the density of states, per eV and atom and averaged over about 0.1 eV, is highest (2.33) at +1.45 eV. Within 1.5 eV of the Fermi level it is lowest (0.34) at −0.40 eV."]}, "run_times": {"this_property": ["Our DFT code, r²SCAN single point with density of states (7 atoms, 10×10×10 k-mesh, 18×18×18 k-mesh for the density of states): 24 s on 16 vCPUs (AMD EPYC)."]}}